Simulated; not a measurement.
{"formula": "NaLaSe2", "space_group": "R-3m", "property": "orbital make-up of the electronic states", "method": {"name": "r²SCAN+rVV10, with Löwdin's projections of the states", "program": "our DFT code", "known_error": "In our tests on 61 crystals, our DFT code and VASP agreed within 0.05 eV on a centre and 1 point on a share nine times in ten, but another choice of orbitals often changes a share by 10 to 60% of itself, and typically moves a centre by 0.1 eV, or by 0.3 for an early metal's d and 0.7 for a metal's p."}, "notes": ["Our DFT code projects the states on free atoms' orbitals, made orthogonal by Löwdin's method, and our own script averages over energy, so counts and shares are approximate.", "A shell's centre is the mean energy of the middle 80% of its filled states, over all its element's atoms, and its marks are the means around their 10% and 90% points. Its count includes its share of the bonds, so a formally empty shell has one too.", "Energies are from the valence-band top, and states are counted down to −12 eV, or −17 for La 5d and Se 4p. A shell may have gaps between its marks, so its centre is a mean and needn't be a level. Weight in a distant band can pull a mark far out, and the centre too.", "The shares of the highest filled and the lowest empty state are means over any states that are degenerate with them. Those within 0.3 eV can differ, since a flatter band nearby can outweigh that state.", "The rest of the states lies in shells that aren't named, such as most elements' outer s, or in no orbital, as between the atoms. Most metals' empty p shells aren't projected on, so their neighbours' counts and shares take in part of that weight.", "The d shell of La is wide enough to take in part of the neighbours' states, so its weight in the filled states can be too high.", "The f shell of La is empty in the free atom, so its count is mixed in from other states, and its weight in the filled states depends much on the projection.", "r²SCAN puts the empty f levels of La too low, so their share of the lowest empty states can be too high.", "These states are calculated without spin–orbit coupling, which would split Se 4p.", "The remaining notes are on the crystal's structure and ground state.", "The gap in r²SCAN+rVV10 is typically 20 to 30% too narrow, by our tests."], "structure": {"cell": {"a": 4.351, "c": 20.517}, "sites": [["Na", "3a", 0, 0, 0], ["La", "3b", 0, 0, 0.5], ["Se", "6c", 0, 0, 0.2474]], "relaxed_in": "r²SCAN+rVV10", "starting_structure": "a calculated one from the Materials Project"}, "values": {"filled_shells": {"La 5d": {"electrons_per_atom": 1.8, "centre_eV": null, "lower_mark_eV": null, "upper_mark_eV": -0.8}, "La 4f": {"electrons_per_atom": 0.2, "centre_eV": -0.71, "lower_mark_eV": -3.3, "upper_mark_eV": -0.2}, "Se 4p": {"electrons_per_atom": 4.9, "centre_eV": -1.21, "lower_mark_eV": -2.2, "upper_mark_eV": -0.4}}, "shares_within_0.3_eV_of_the_valence_band_top_percent": {"Se 4p": 90, "La 4f": 6, "La 5d": 2, "the rest": 2}, "shares_within_0.3_eV_of_the_conduction_band_bottom_percent": {"La 5d": 78, "Se 4p": 9, "La 4f": 4, "the rest": 9}, "shares_of_the_highest_filled_state_percent": {"Se 4p": 91, "La 4f": 8, "the rest": 2}, "shares_of_the_lowest_empty_state_percent": {"La 5d": 83, "Se 4p": 8, "the rest": 9}}, "ground_state": {"method": "r²SCAN+rVV10", "program": "our DFT code", "energy_above_hull_meV_per_atom": 0, "magnetic_order": "none"}, "notes_on_the_results": {"notes": ["Part of La 5d lies far down, among the s bands, which pull its lower mark down to −10.3 eV, and can pull its centre too, which comes out at −2.35 eV, so neither is given as a value."]}, "run_times": {"this_property": ["Our DFT code, r²SCAN+rVV10 single point with density of states (4 atoms, 7×7×7 k-mesh, 15×15×15 k-mesh for the density of states): 9 s on 16 vCPUs (AMD EPYC)."]}}